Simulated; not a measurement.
{"formula": "MgMn2Si4O12", "space_group": "C2", "property": "refractive index and optical absorption", "method": {"name": "r²SCAN+U by independent particles, moved to HSE06's gap, without excitons, local fields, phonons or spin–orbit coupling", "program": "dft", "known_error": "We have no test on magnets, and in our tests on 54 other crystals with direct gaps over 1.2 eV, it missed the refractive index measured below the gap by 3% on average."}, "notes": ["In a magnet one shift for all transitions is crude, and those within an ion's own shell, which colour many such crystals, are missing.", "The onsets share the error of HSE06's gap. In our tests on 44 magnetic insulators of 3d metals, HSE06 missed the measured gap, mostly an edge of absorption, by 0.7 eV on average, and was usually too wide.", "Coordinates of k are in the reciprocal axes of the conventional cell.", "The remaining notes are on the crystal's structure and ground state.", "In our tests on oxides, the gap in r²SCAN with a U missed measured ones by 0.5 eV on average, and was about as often too wide as too narrow.", "r²SCAN+U can choose the wrong magnetic order, or give one to a crystal that really has none."], "caution": "The crystal's structure or ground state is in some doubt; see the notes after the results.", "structure": {"cell": {"a": 9.511, "b": 8.487, "c": 5.39, "beta": 108.12}, "sites": [["Mg", "2a", 0, -0.0006, 0], ["Mn", "2a", 0, 0.3727, 0], ["Mn", "2b", 0, 0.1908, 0.5], ["Si", "4c", 0.1986, 0.6876, 0.9718], ["Si", "4c", 0.2007, 0.8644, 0.4788], ["O", "4c", 0.1197, 0.1887, 0.9275], ["O", "4c", 0.1215, 0.0347, 0.4082], ["O", "4c", 0.1213, 0.3521, 0.4207], ["O", "4c", 0.1379, 0.7788, 0.6935], ["O", "4c", 0.1392, 0.7923, 0.1771], ["O", "4c", 0.1436, 0.5108, 0.9632]], "relaxed_in": "r²SCAN+U (U = 1.7 eV on Mn)", "starting_structure": "a calculated one from the Materials Project"}, "values": {"refractive_index_at_long_wavelengths": 1.75, "electronic_permittivity": 3.08, "refractive_index_at_589_nm": 1.79, "refractive_index_at_589_nm_by_polarisation": {"nearly perpendicular to the ab plane": 1.68, "along b": 1.84, "at 9° from a": 1.84}, "birefringence_at_long_wavelengths": 0.137, "birefringence_at_589_nm": 0.162, "abbe_number": 29, "onset_of_direct_absorption_at_1_per_μm_eV": 3.36, "onset_above_band_gap_eV": 0.37, "onset_of_direct_absorption_at_10_per_μm_eV": 4.66, "direct_absorption_at_589_nm_per_μm": 0, "efficiency_of_an_ideal_solar_cell_0.5_μm_thick_by_direct_absorption_percent": 1.6}, "ground_state": {"method": "r²SCAN+U", "program": "dft", "energy_above_hull_meV_per_atom": 59, "magnetic_order": "ferrimagnetic"}, "notes_on_the_results": {"notes": ["Every transition is moved up by 1.65 eV, which makes the least direct gap 3.31 eV, as in HSE06. The band gap in HSE06 is 2.99 eV, and without phonons nothing is absorbed between the two.", "The transition across r²SCAN+U's least direct gap, at a point near k = (0.02, 0, 0.16), is forbidden or nearly so: its Kane energy 2|p|²/m is under 0.01 eV. No transition at that point up to 3.0 eV higher has a mean Kane energy of 1 eV.", "Some polarisation reaches 1 per μm at 3.35 eV, and at 4.81 eV all of them do, a spread of 1.46 eV. The first polarisation lies at 3° from a and the last at 31° from c, 74° apart. In between, the strongest absorption falls back to 0.90 per μm, at 4.16 eV.", "Up to 10 eV, the mean ε₂, smoothed by 0.1 eV, has peaks of 0.41 at 3.6 eV, 1.1 at 5.0 eV and 2.1 at 7.3 eV.", "Sunlight (AM1.5G) offers 1.9 mA/cm² above the band gap of 2.99 eV, of which a film 500 nm thick on a mirror, with no reflection at its front, absorbs 0.7 by direct transitions. With only the radiative loss of a perfect absorber with that gap, a film's efficiency would be 1.6%. With so indirect a gap a real film also absorbs with a phonon's help, as silicon does, and could be far more efficient.", "The remaining notes are on the crystal's structure and ground state.", "Learned potentials relaxed some other structures of this formula and put them higher, and DFT didn't calculate them, so one may still be lower.", "In rougher runs, whose k-points may differ, another magnetic order lies only 2.3 meV per Mn above the one that is given, and has a gap in r²SCAN+U that is about 0.5 eV wider."]}, "run_times": {"this_property": ["HSE06 single point with band energies (19 atoms, 36 k-points, bands at 7 k-points, spin-polarised): 55 s on 16 vCPUs (AMD EPYC).", "r²SCAN+U single point with independent-particle optics (19 atoms, 196 k-points, 123 bands, k·p interpolation between the k-points, spin-polarised): 86 s on 16 vCPUs (AMD EPYC).", "r²SCAN+U single point with independent-particle optics (19 atoms, 196 k-points, 1 k-point for the optics, 36 empty bands, spin-polarised): 56 s on 16 vCPUs (AMD EPYC).", "Together these used 53 vCPU-minutes."]}}